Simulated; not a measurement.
{"formula": "K2Np2HfSe6", "space_group": "C2/m", "property": "relaxed structure and formation energy", "method": {"name": "r²SCAN+rVV10", "program": "dft", "known_error": "On compounds of Pa to Cm in our tests, with or without rVV10, it missed over 50 measured formation enthalpies by 0.07 to 0.08 eV per atom and 147 volumes by 2.2% on average."}, "notes": ["A learned potential took the relaxation's first steps, and DFT finished it. No distortion of lower symmetry was looked for, except any that an order of spins or orbitals brings, so the crystal may be unstable against one.", "The values with spin–orbit coupling rest on a further run, with no atom moved and the spins started along c. All the others leave it out. With Pa to Cm we haven't tested the coupling's effect on the formation energy against measurement, and it can differ much between functionals and between programs.", "The hull is built from a list of measured and predicted phases of these elements, in the same method. Most of those were relaxed by a learned potential and then loosely by DFT, which in a few left the potential's cell as it was.", "In our tests the cohesive energies of 22 transition metals missed by 0.4 eV per atom on average, and a compound carries its elements' errors in proportion.", "In our tests the cohesive energies of Th to Cm missed by up to 1 eV per atom.", "A label such as Se1 counts that element's sites, in the structure's order.", "Our list of phases has no other structure of this formula, so none was compared.", "A partly filled 5f shell has several states in r²SCAN, and a calculation can end in one that is up to 0.1 eV per atom above the lowest, with another gap and another ranking of the magnetic orders.", "The moments on neptunium are the spins alone, without the orbital moment, which opposes the spin and is usually as large or larger. The real moments on neptunium, and their order, may be quite different, or they may vanish.", "Neptunium has no stable isotope, so this crystal is radioactive.", "With spin–orbit coupling a gap in r²SCAN+rVV10 is usually too narrow, so it needn't be nearer the real one than the gap without.", "r²SCAN+rVV10 can choose the wrong magnetic order, or give one to a crystal that really has none."], "caution": "Some of these results are doubtful; see the notes after them.", "structure": {"cell": {"a": 7.201, "b": 12.31, "c": 8.02, "beta": 107.92}, "sites": [["K", "4g", 0, 0.1726, 0], ["Np", "4h", 0, 0.3337, 0.5], ["Hf", "2c", 0, 0, 0.5], ["Se", "4i", 0.2371, 0, 0.2972], ["Se", "8j", 0.226, 0.1546, 0.704]], "relaxed_in": "r²SCAN+rVV10", "before_relaxation": {"source": "a calculated one from the Alexandria database", "space_group": "C2/m", "cell": {"a": 7.11, "b": 12.199, "c": 8.229, "beta": 107}, "sites": [["K", "4g", 0, 0.1699, 0], ["Np", "4h", 0, 0.3334, 0.5], ["Hf", "2c", 0, 0, 0.5], ["Se", "4i", 0.2456, 0, 0.3012], ["Se", "8j", 0.2262, 0.1571, 0.6996]]}}, "values": {"formation_energy_eV_per_atom": -1.715, "energy_above_hull_meV_per_atom": 21, "cohesive_energy_eV_per_atom": 4.86, "band_gap_eV": 0.51, "gap_is_direct": false, "least_direct_gap_eV": 0.83, "density_g_per_cm3": 5.91, "volume_Å3_per_atom": 30.75, "magnetic_order": "ferromagnetic", "kind_of_order_is_decided_in_this_method": true, "net_moment_μB_per_formula_unit": 8.0, "formation_energy_with_spin_orbit_eV_per_atom": -1.679, "band_gap_with_spin_orbit_eV": 0.36, "dimensions_of_bonding": 3, "is_polar": false, "nearest_neighbours_Å": {"Hf–Se": 2.7, "Np–Se": 2.92, "K–Se": 3.26}, "neighbours": {"K": "6 Se (2 at 3.26, 2 at 3.27 and 2 at 3.34 Å) [KSe₆ octahedron, angles 72 to 104°]", "Np": "6 Se (4 at 2.92 and 2 at 2.93 Å) [NpSe₆ octahedron, angles 81 to 95°]", "Hf": "6 Se at 2.70 Å [HfSe₆ octahedron]", "Se1": "1 Hf at 2.70 Å, 2 Np at 2.92 Å and 2 K at 3.26 Å", "Se2": "1 Hf at 2.70 Å, 2 Np at 2.92 and 2.93 Å and 2 K at 3.27 and 3.34 Å"}, "lowest_mixture_of_other_formulas": [{"formula": "KNpSe2", "space_group": "R-3m", "share_of_atoms": 0.727, "formation_energy_eV_per_atom": -1.807, "structure_is_from": "Alexandria"}, {"formula": "HfSe2", "space_group": "P-3m1", "share_of_atoms": 0.273, "formation_energy_eV_per_atom": -1.545, "structure_is_from": "the Materials Project"}], "energy_above_that_mixture_meV_per_atom": 21}, "notes_on_the_results": {"notes": ["Through its 6 Se, Np shares edges with 3 Np and 3 Hf. Through its 6 Se, Hf shares edges with 6 Np. That count leaves out K.", "The formation energy is relative to bcc K, α-Np, hcp Hf and trigonal Se.", "The gap depends on the magnetic order: on the k-points of the final runs in r²SCAN+rVV10, an order with opposed spins at +1.4 meV per Np has a gap about 0.4 eV wider than the given order's.", "The band gap is indirect, from Γ to the zone-boundary point k = (0, 1, 0). Both edges of the gap belong to the majority spin. The least direct gap within one spin lies at the zone-boundary point k = (0, 1, 0). r²SCAN puts the filled 5f levels of neptunium too high and the empty ones too low, so the real gap may be much wider than r²SCAN's. Here k is in the reciprocal axes of the conventional cell."]}, "run_times": {"relaxation_and_ground_state": ["The learned potential PET-OMat, first guess at the structure, which DFT may not use (11 atoms): 9 s on 4 vCPUs (Intel Xeon).", "r²SCAN+rVV10 single point, 5 runs (11 atoms, spin-polarised): from 72 s (36 k-points, light settings) to 4.0 min (30 k-points) on 4 vCPUs (Intel Xeon), summing to 9.6 min.", "r²SCAN+rVV10 single point, 14 runs (spin-polarised): from 24 s (11 atoms, 48 k-points, light settings) to 12 min (22 atoms, 90 k-points) on 16 vCPUs (Intel Xeon), summing to 29 min.", "r²SCAN+rVV10 single point (22 atoms, 72 k-points, spin-polarised): 14 min on 32 vCPUs (Intel Xeon).", "r²SCAN+rVV10 relaxation (11 atoms, 63 k-points, spin-polarised, 7 steps): 4.6 min on 16 vCPUs (Intel Xeon).", "r²SCAN+rVV10 single point with band energies, 3 runs (11 atoms, spin-polarised): from 81 s (36 k-points, bands at 14 k-points) to 3.1 min (180 k-points, bands at 26 k-points) on 16 vCPUs (Intel Xeon), summing to 7.5 min.", "r²SCAN+rVV10+SOC single point with band energies, 2 runs (11 atoms, 36 k-points): 14 min (bands at 14 k-points) and 23 min (with a search for the band edges over many further k-points) on 16 vCPUs (Intel Xeon).", "Together these used 29 vCPU-hours."]}}